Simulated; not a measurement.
{"formula": "Ba4Ag3Ga", "space_group": "Pmm2", "property": "surface energy and work function", "of": {"face": "(1 0 0)", "terminations": ["half a plane of Ba2Ag2, with Ba2AgGa at 2.37 Å beneath it as cut", "half a plane of Ba2Ag2, with Ba2AgGa at 2.37 Å beneath it as cut"]}, "method": {"name": "r²SCAN on a slab", "program": "dft", "known_error": "In our r²SCAN tests, work functions were 0.2 eV too low on average and up to 0.7 (37 faces of 16 crystals), and five elements' mean surface energies within 21% of measurement; compounds' are untested."}, "notes": ["The surface stress is rough: in our test on one face of a metal, it went from 0.8 to 1.9 N/m with the mesh and the thickness.", "The cut leaves half of one plane on each side, and a face that ends in a whole plane can have very different values.", "The cut breaks 14.7 Ba–Ag (3.36 to 3.58 Å), 9.8 Ba–Ba (4.22 to 4.40 Å), 4.9 Ba–Ga (3.41 to 3.56 Å) and 3.3 Ag–Ag (2.93 Å) bonds per nm², for the two new faces together.", "The slab's two sides end in the same planes, but their atoms may lie differently, so its energy and stress are their means, and any pair of numbers has one for each.", "The slab is bare and stoichiometric. A learned potential (PET-OMat) chose its cut and starting positions, from which r²SCAN relaxed it, with its middle held. A reconstruction may have been missed, and no other thickness was tried."], "values": {"mean_surface_energy_J_per_m2": 0.59, "work_function_eV": [2.44, 2.31], "mean_tensile_surface_stress_averaged_over_directions_N_per_m": 0.5, "outer_atoms_move_out_from_slab_middle_A": [{"Ba": -0.13, "Ag": -0.37}, {"Ba": -0.1, "Ag": -0.36}]}, "structure": {"cell": {"a": 4.735, "b": 4.963, "c": 12.321}, "sites": [["Ba", "1a", 0, 0, 0], ["Ba", "1b", 0, 0.5, 0.2775], ["Ba", "1c", 0.5, 0, 0.501], ["Ba", "1d", 0.5, 0.5, 0.7818], ["Ag", "1a", 0, 0, 0.7024], ["Ag", "1b", 0, 0.5, 0.5758], ["Ag", "1c", 0.5, 0, 0.1932], ["Ga", "1d", 0.5, 0.5, 0.0785]], "relaxed_in": "r²SCAN", "starting_structure": "a calculated one from the Alexandria database", "slab": {"atoms": 24, "thickness_A": 14.2, "surface_cell": {"a": 4.96, "b": 12.32, "gamma": 90.0}}}, "ground_state": {"method": "r²SCAN", "program": "dft", "energy_above_hull_meV_per_atom": 34, "magnetic_order": "none"}, "notes_on_the_results": {"notes": ["Another cut of this face gives 0.53 J/m², as the mean of its two sides."]}, "run_times": {"this_property": ["The learned potential PET-OMat, first guess at the structure, which DFT may not use (8 atoms): 7 s on 4 vCPUs (Intel Xeon).", "The learned potential PET-OMat, screening and relaxations of candidate slabs, 3 runs (at most 112 atoms): from 19 s (1 face) to 86 s (13 faces) on 16 vCPUs (Intel Xeon), summing to 2.1 min.", "r²SCAN relaxation in a fixed cell, 5 runs (cell with vacuum): from 8 s (8 atoms, 64 k-points, 4 steps) to 90 s (24 atoms, 24 k-points, 4 steps) on 16 vCPUs, summing to 3.7 min.", "r²SCAN single point, 2 runs (8 atoms, 132 k-points, cell with vacuum): 30 to 67 s each on 4 vCPUs (Intel Xeon).", "r²SCAN single point, 6 runs: from 24 s (8 atoms, 840 k-points) to 77 s (24 atoms, 60 k-points, cell with vacuum) on 16 vCPUs (Intel Xeon), summing to 5.0 min.", "Together these used 3.0 vCPU-hours.", "These runs were for 5 cuts of its faces together."]}}